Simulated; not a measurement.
{"formula": "Ba2SmBiO6", "space_group": "R-3", "property": "effective masses", "method": {"name": "r²SCAN without spin–orbit coupling or phonons, as the bare bands' conductivity masses, averaged over each edge's carriers at 300 K", "program": "Our DFT code and BoltzTraP2 26.3.1"}, "notes": ["A carrier's mass is the harmonic mean over directions.", "The distance to the next band is the least at one k-point, among the states within 0.1 eV of the edge.", "Spin–orbit coupling on its heavy atoms can change the masses markedly.", "Real 4f levels, which are left out, can lie within the gap, and then take the place of a band edge.", "Coordinates of k are in the reciprocal axes of the conventional cell.", "The remaining notes are on the crystal's structure and ground state.", "Sm is calculated as trivalent, with its 4f electrons held in the core, so their moment and levels are left out. Its PAW file is pslibrary's, regenerated with an added f projector that was set by agreement with VASP.", "Sm's empty 4f level may really lie below the conduction band, and narrow the gap.", "The gap in r²SCAN is usually too narrow, unless a real 4f level lies inside it.", "The ground state's values with spin–orbit coupling are our DFT code's without it, plus the changes that VASP finds in r²SCAN, since our DFT code can't add it with our PAW files that hold 4f electrons in the core."], "caution": "Some of these results are doubtful; see the notes after them.", "values": {"electron_mass_mₑ": 0.49, "electron_masses_by_direction_mₑ": {"in the ab plane": 0.48, "along c": 0.5}, "electron_density_of_states_mass_mₑ": 0.99, "effective_density_of_conduction_states_at_300_K_per_cm3": 2.5e+19, "conduction_bottom_at": "zone-boundary point k = (0, 0.5, 1)", "distance_to_the_next_conduction_band_eV": 3.74, "hole_mass_mₑ": 3.3, "hole_masses_by_direction_mₑ": {"in the ab plane": 3.3, "along c": 3.2}, "hole_density_of_states_mass_mₑ": 12, "effective_density_of_valence_states_at_300_K_per_cm3": 1.1e+21, "valence_top_at": "near k = (0.01, 0.38, 0.7)", "distance_to_the_next_valence_band_eV": 0.03}, "structure": {"cell": {"a": 6.165, "c": 14.939}, "sites": [["Ba", "6c", 0, 0, 0.2513], ["Sm", "3a", 0, 0, 0], ["Bi", "3b", 0, 0, 0.5], ["O", "18f", 0.0164, 0.4541, 0.2473]], "relaxed_in": "r²SCAN", "starting_structure": "a calculated one from the Alexandria database"}, "ground_state": {"method": "r²SCAN", "program": "our DFT code", "energy_above_hull_meV_per_atom": 0, "magnetic_order_without_4f_moments": "none"}, "notes_on_the_results": {"notes": ["The valence band comes within 0.02 eV of its top at the zone-boundary point k = (0, 0.5, 1) too.", "HSE06 puts the valence top at zone-boundary point k = (0.5, 0, 0.5), so the holes' masses may differ from these."], "on_the_method": {"known_error": "We have no test on bands as narrow as its holes', whose masses depend strongly on the functional, and whose real carriers often hop as small polarons."}}, "run_times": {"this_property": ["Our DFT code, r²SCAN single point with band energies, 3 runs (10 atoms, 4×4×4 k-mesh): from 7 s (bands at 1 k-point) to 14 s (bands at 82 k-points) on 4 vCPUs (Intel Xeon), summing to 34 s.", "Our DFT code, r²SCAN single point with band energies, 4 runs (10 atoms, 4×4×4 k-mesh): from 6 s (bands at 267 k-points) to 11 s (bands at 283 k-points) on 16 vCPUs (Intel Xeon), summing to 33 s.", "BoltzTraP2, band interpolation and Boltzmann transport (10 atoms, 7 bands, 660 irreducible k-points): 42 s on 4 vCPUs (AMD EPYC).", "Together these used 14 vCPU-minutes."]}}